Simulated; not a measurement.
{"formula": "C10H8N4O2", "space_group": "P-1", "property": "effective masses", "method": {"name": "r²SCAN+rVV10 without spin–orbit coupling or phonons, as the bare bands' conductivity masses, averaged over each edge's carriers at 300 K", "program": "The DFT code and BoltzTraP2 26.3.1"}, "notes": ["A carrier's mass is the harmonic mean over directions.", "The distance to the next band is the least at one k-point, among the states within 0.1 eV of the edge.", "Coordinates of k are in the reciprocal axes of the conventional cell.", "The remaining notes are on the crystal's structure and ground state.", "In a crystal of molecules, the gap in r²SCAN+rVV10 was typically 35 to 45% narrower than by G₀W₀ in our tests."], "values": {"electron_mass_mₑ": 8.6, "electron_masses_by_direction_mₑ": {"at 20° from the normal to the ac plane": 5.4, "at 13° from a": 7.3, "at 16° from the normal to the ab plane": 40}, "electron_density_of_states_mass_mₑ": 9.8, "effective_density_of_conduction_states_at_300_K_per_cm3": 7.7e+20, "conduction_bottom_at": "near k = (0.03, −0.1, 0.24)", "distance_to_the_next_conduction_band_eV": 0.0, "hole_mass_mₑ": 9.3, "hole_masses_by_direction_mₑ": {"at 23° from the normal to the ac plane": 4.9, "at 19° from [01−1]": 12, "at 8° from the normal to the bc plane": 30}, "hole_density_of_states_mass_mₑ": 11, "effective_density_of_valence_states_at_300_K_per_cm3": 8.8e+20, "valence_top_at": "zone-boundary point k = (0, 0, 0.5)", "distance_to_the_next_valence_band_eV": 0.0}, "structure": {"cell": {"a": 6.106, "b": 8.175, "c": 10.03, "alpha": 99.16, "beta": 93.88, "gamma": 106.85}, "sites": [["C", "2i", -0.0121, 0.2817, 0.4668], ["C", "2i", 0.0135, 0.148, 0.6605], ["C", "2i", 0.1203, 0.8131, 0.4397], ["C", "2i", 0.1208, 0.2448, 0.1102], ["C", "2i", 0.1527, 0.4228, 0.1304], ["C", "2i", 0.2269, 0.3316, 0.4753], ["C", "2i", 0.25, 0.2099, 0.6605], ["C", "2i", 0.3116, 0.1857, 0.1209], ["C", "2i", 0.3788, 0.5305, 0.1587], ["C", "2i", 0.4708, 0.692, 0.85], ["H", "2i", 0.0518, 0.8462, 0.9124], ["H", "2i", 0.0115, 0.4773, 0.1233], ["H", "2i", 0.0601, 0.9238, 0.2633], ["H", "2i", 0.1118, 0.6859, 0.6126], ["H", "2i", 0.3066, 0.8545, 0.4451], ["H", "2i", 0.2984, 0.0489, 0.1074], ["H", "2i", 0.3178, 0.4043, 0.4037], ["H", "2i", 0.3193, 0.7347, 0.8424], ["O", "2i", 0.2712, 0.7672, 0.1082], ["O", "2i", 0.353, 0.012, 0.7756], ["N", "2i", 0.3589, 0.2952, 0.5712], ["N", "2i", 0.3937, 0.1678, 0.7623], ["N", "2i", 0.4142, 0.7153, 0.1717], ["N", "2i", 0.4353, 0.521, 0.8334]], "relaxed_in": "r²SCAN+rVV10", "starting_structure": "a measured one from the Crystallography Open Database"}, "ground_state": {"method": "r²SCAN+rVV10", "program": "dft", "energy_above_hull_meV_per_atom": 439, "magnetic_order": "none"}, "notes_on_the_results": {"notes": ["The conduction band comes within 0.02 eV of its bottom at the zone-boundary point k = (0, 0, 0.5) too."], "on_the_method": {"known_error": "We have no test on crystals of molecules or on bands as narrow as its electrons' and holes', whose masses depend strongly on the functional, and whose real carriers often hop as small polarons."}}, "run_times": {"this_property": ["r²SCAN+rVV10 single point with band energies, 6 runs (48 atoms, 24 k-points): from 12 s (bands at 2 k-points) to 57 s (bands at 320 k-points) on 16 vCPUs (Intel Xeon), summing to 3.4 min.", "BoltzTraP2, band interpolation and Boltzmann transport (48 atoms, 4 bands, 409 irreducible k-points): 6 s on 4 vCPUs (AMD EPYC).", "Together these used 54 vCPU-minutes."]}}